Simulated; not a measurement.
{"formula": "CdICl", "space_group": "P2_1/m", "property": "one free layer's structure and bands, and the energy to peel it off the crystal", "method": {"name": "r²SCAN+rVV10, with HSE06 for the gap that is marked so", "program": "our DFT code", "known_error": "In our tests its exfoliation energies lay within the wide scatter of measurements for three crystals and 35% under the one measurement for a fourth, the gaps of 11 monolayers were on average a fifth narrower than tunnelling spectra give on a substrate (which itself narrows them), and the ionisation energies of three dichalcogenides were within 0.15 eV of the usual values on a substrate, so that with the narrow gaps their affinities came out 0.4 to 0.6 eV too large, while wide-gap BN's ionisation energy was 1.5 eV too small. Those tests were all without HSE06."}, "notes": ["X lies along the layer's a, and Y along its b.", "The layer's other figures leave out spin–orbit coupling.", "The shortest contact between the crystal's layers is I–Cl.", "The layer was relaxed with about 14 Å of vacuum between its images, keeping its symmetry, and wasn't tested for distortions or unstable vibrations. Its cell is converged to about 0.3% by its stress, with any steps made between relaxations in fixed cells.", "The space group and the ground state are the bulk crystal's, as are the sizes of the errors in the later notes, though their warnings about the method hold for the layer too.", "The remaining notes are on the crystal's structure and ground state.", "The gap of a halide in r²SCAN+rVV10 is typically 25 to 35% too narrow, by our tests.", "With spin–orbit coupling a gap in r²SCAN+rVV10 is usually too narrow, so it needn't be nearer the real one than the gap without."], "caution": "Some of these results are doubtful; see the notes after them.", "structure": {"free_layer": {"layer_group_in_its_standard_setting": "p2_1/m11", "cell": {"a": 4.087, "b": 6.879, "gamma": 90.0}, "columns": ["element", "x", "y", "height_Å"], "atoms": [["Cd", 0.75, 0.2451, -0.007], ["Cd", 0.25, 0.7549, 0.007], ["I", 0.25, 0.4202, -1.806], ["I", 0.75, 0.5798, 1.806], ["Cl", 0.75, 0.9155, -1.354], ["Cl", 0.25, 0.0845, 1.354]], "relaxed_in": "r²SCAN+rVV10"}, "bulk_crystal": {"cell": {"a": 6.891, "b": 4.08, "c": 6.758, "beta": 95.69}, "sites": [["Cd", "2e", 0.2453, 0.25, 0.5037], ["I", "2e", 0.6087, 0.25, 0.7663], ["Cl", "2e", 0.8989, 0.25, 0.2964]], "relaxed_in": "r²SCAN+rVV10", "starting_structure": "a calculated one from the Alexandria database"}}, "values": {"exfoliation_energy_meV_per_Å2": 10.3, "exfoliation_energy_meV_per_atom": 48, "exfoliation_energy_from_a_better_stacking_meV_per_Å2": 12.2, "layer_band_gap_eV": 3.39, "layer_gap_is_direct": null, "layer_least_direct_gap_eV": 3.44, "layer_least_direct_gap_at": "Γ", "layer_band_gap_hse06_eV": 3.95, "layer_band_gap_with_spin_orbit_eV": 3.28, "layer_ionisation_energy_eV": 6.72, "layer_electron_affinity_eV": 3.33, "layer_magnetic_order": "none", "layer_thickness_between_outermost_nuclei_Å": 3.61, "layer_strain_when_freed_percent": {"least": -0.2, "greatest": 0.2}, "layer_spacing_in_the_crystal_Å": 6.72, "shortest_contact_between_layers_Å": 3.93}, "ground_state": {"method": "r²SCAN+rVV10", "program": "our DFT code", "energy_above_hull_meV_per_atom": 16, "magnetic_order": "none"}, "notes_on_the_results": {"notes": ["By an estimate from runs of rigid layers, the crystal would gain 1.9 meV/Å² by sliding its layers to another stacking.", "The layer's gap comes out indirect, with its valence top at Y and its conduction bottom at Γ, but by under 0.1 eV, too little for the method to settle.", "In HSE06, by our DFT code, at the same positions and without spin–orbit coupling, the layer's gap is 3.95 eV, direct or nearly so. The crystal's gap in HSE06 is 3.45 eV.", "In our DFT code's r²SCAN+rVV10, the layer's gap is 3.28 eV with spin–orbit coupling and 3.39 eV without.", "The remaining notes are on the crystal's structure and ground state.", "An estimate puts this formula's other structure higher. It rests on a stored DFT result in VASP's r²SCAN, shifted by a fit to the scale of our DFT code's r²SCAN+rVV10. Only the shift depends on a structure that a learned potential relaxed."]}, "run_times": {"this_property": ["Our DFT code, r²SCAN+rVV10 single point, 9 runs (6 atoms): from 9 s (96 k-points) to 37 s (24 k-points, cell with vacuum) on 4 vCPUs (Intel Xeon), summing to 3.3 min.", "Our DFT code, r²SCAN+rVV10 relaxation in a fixed cell, 4 runs (6 atoms, 24 k-points, cell with vacuum): from 22 s to 35 s (both of those: 5 steps) on 4 vCPUs (Intel Xeon), summing to 2.0 min.", "Our DFT code, r²SCAN+rVV10 single point with band energies, 2 runs (6 atoms, bands at 51 k-points, cell with vacuum): 15 s (24 k-points) and 15 s (18 k-points) on 16 vCPUs (Intel Xeon).", "Our DFT code, r²SCAN+rVV10 single point with band energies, 2 runs (6 atoms, bands at 44 k-points, cell with vacuum): 27 s (24 k-points) and 60 s (18 k-points) on 4 vCPUs (Intel Xeon).", "Our DFT code, HSE06 single point with band energies, 2 runs (6 atoms, bands at 3 k-points): 11 s (54 k-points) and 22 s (15 k-points, cell with vacuum) on 16 vCPUs.", "Our DFT code, r²SCAN+rVV10+SOC single point with band energies, 2 runs (6 atoms, 18 k-points): 14 s (bands at 12 k-points) and 31 s (with a search for the band edges over many further k-points) on 16 vCPUs (Intel Xeon).", "Together these used 56 vCPU-minutes."]}}